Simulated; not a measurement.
{"formula": "K3ZnFe2F9", "space_group": "C2", "property": "effective masses", "method": {"name": "r²SCAN+U without spin–orbit coupling or phonons, as the bare bands' conductivity masses, averaged over each edge's carriers at 300 K", "program": "The DFT code and BoltzTraP2 26.3.1"}, "notes": ["A carrier's mass is the harmonic mean over directions.", "The distance to the next band is the least at one k-point, among the states within 0.1 eV of the edge.", "The moments are held in their order, which a real crystal may have lost at 300 K. Another order, even of nearly the same energy, can halve or double a heavy mass.", "Values are capped at 50 mₑ. A heavier mass is only rough, and the interpolation's noise can make it far too light.", "These masses can depend strongly on the U, and with the same U two codes differed by a quarter in one of our tests. Real carriers in such a crystal may hop as small polarons, which are left out.", "Coordinates of k are in the reciprocal axes of the conventional cell.", "The remaining notes are on the crystal's structure and ground state.", "In our tests on five chlorides and bromides, the gap in r²SCAN with a U was up to 1.5 eV too narrow. We have tested no fluoride, whose gap may be several eV too narrow.", "r²SCAN+U can choose the wrong magnetic order, or give one to a crystal that really has none.", "With a U, an order of the d orbitals can distort a crystal far more than it really does."], "caution": "Some of these results are doubtful; see the notes after them.", "structure": {"cell": {"a": 10.074, "b": 5.77, "c": 7.099, "beta": 90.69}, "sites": [["K", "2a", 0, 0, 0], ["K", "4c", 0.1658, 0.5078, 0.3346], ["Zn", "2b", 0, 0.0081, 0.5], ["Fe", "4c", 0.1673, 0.503, 0.8312], ["F", "2a", 0, 0.4954, 0], ["F", "4c", 0.084, 0.7661, 0.6656], ["F", "4c", 0.0854, 0.2629, 0.6616], ["F", "4c", 0.1613, 0.0116, 0.335], ["F", "4c", 0.2491, 0.7368, 0.0034]], "relaxed_in": "r²SCAN+U (U = 2.5 eV on Fe)", "starting_structure": "a calculated one from the Alexandria database"}, "values": {"electron_mass_mₑ": 0.52, "electron_masses_by_direction_mₑ": {"at 10° from [10−1]": 0.5, "across that direction": 0.53}, "electron_density_of_states_mass_mₑ": 0.52, "effective_density_of_conduction_states_at_300_K_per_cm3": 9.3e+18, "conduction_bottom_at": "Γ", "distance_to_the_next_conduction_band_of_its_spin_eV": 0.46, "hole_mass_mₑ": "over 50", "hole_masses_by_direction_mₑ": {"along a": "over 50", "along b": "over 50", "along c": "over 50"}, "hole_density_of_states_mass_mₑ": 36, "effective_density_of_valence_states_at_300_K_per_cm3": 5.5e+21, "valence_top_at": "zone-boundary point k = (1, 0, −0.5)", "distance_to_the_next_valence_band_of_its_spin_eV": 1.71}, "ground_state": {"method": "r²SCAN+U", "program": "dft", "energy_above_hull_meV_per_atom": 2, "magnetic_order": "antiferromagnetic"}, "notes_on_the_results": {"notes": ["Holes, whose edge lies at the zone-boundary point k = (1, 0, −0.5): 60 mₑ along a, 180 along b and 5800 along c, with a harmonic mean of 130. Their density-of-states mass, with all bands and valleys, is 36.5 mₑ. At the edge's own wavevector, the next band of its spin lies 1.88 eV lower. Among the states within 0.1 eV of the edge, that vertical distance falls to about 1.71 eV.", "The remaining notes are on the crystal's structure and ground state.", "The crystal's relaxation began in space group P-3m1 with 15 atoms in the primitive cell, and didn't keep that symmetry."], "on_the_method": {"known_error": "We have no test on magnets or on bands as narrow as its holes', whose masses depend strongly on the functional and the U, and whose real carriers often hop as small polarons."}}, "run_times": {"this_property": ["r²SCAN+U single point with band energies, 6 runs (15 atoms, 240 k-points, spin-polarised): from 66 s (bands at 1 k-point) to 2.3 min (bands at 320 k-points) on 16 vCPUs (Intel Xeon), summing to 10 min.", "BoltzTraP2, band interpolation and Boltzmann transport (15 atoms, 4 bands, 454 irreducible k-points): 8 s on 4 vCPUs (Intel Xeon).", "Together these used 2.7 vCPU-hours."]}}